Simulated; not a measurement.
{"formula": "Bi2Mo3O12", "space_group": "P2_1/c", "property": "surface energy and band edges", "of": {"face": "(0 0 1)", "termination": "O, with Bi (out of BiO) at 0.91 Å, O (out of BiO) at 1.09 Å, O at 1.30 Å, MoO2 at 1.51 Å and O at 2.07 Å beneath it as cut"}, "method": {"name": "r²SCAN on a slab, with HSE06 for the band edges that are marked so", "program": "dft", "known_error": "In our tests on ten faces, ionisation energies were on average 0.4 eV off in HSE06 and 0.8 in r²SCAN, and up to 1.1 and 1.7 too low (MgO), and seven faces' affinities 0.3 and 0.4 eV off on average, and up to 0.9 and 1.2; the surface energy is untested."}, "notes": ["The band edges are the crystal's own, and leave out the face's states in the gap.", "The cut isn't flat, but goes round some atoms.", "The cut breaks 4.5 Bi–O (2.23 to 2.52 Å) bonds per nm², besides 9.1 Bi–O (2.70 to 2.90 Å) contacts, for the two new faces together.", "The slab is bare and stoichiometric. A learned potential (PET-OMat) chose its cut and starting positions, from which r²SCAN relaxed it, with its middle held. A reconstruction may have been missed.", "The remaining notes are on the crystal's structure and ground state.", "With spin–orbit coupling a gap in r²SCAN is usually too narrow, so it needn't be nearer the real one than the gap without."], "caution": "The crystal's structure or ground state is in some doubt; see the notes after the results.", "values": {"surface_energy_J_per_m2": 0.41, "ionisation_energy_eV": 7.11, "electron_affinity_eV": 4.21, "ionisation_energy_hse06_eV": 7.6, "electron_affinity_hse06_eV": 3.92, "gap_at_face_eV": 2.78, "empty_surface_states_below_conduction_bottom_eV": 0.13, "tensile_surface_stress_averaged_over_directions_N_per_m": 0.4, "outer_atoms_move_out_from_slab_middle_A": {"O": -0.11}}, "structure": {"cell": {"a": 7.709, "b": 11.463, "c": 11.951, "beta": 114.61}, "sites": [["Bi", "4e", 0.09, 0.1294, 0.4181], ["Bi", "4e", 0.2634, 0.6329, 0.7562], ["Mo", "4e", 0.0435, 0.6139, 0.4191], ["Mo", "4e", 0.2601, 0.1321, 0.8006], ["Mo", "4e", 0.4241, 0.6501, 0.1073], ["O", "4e", 0.0444, 0.2087, 0.8007], ["O", "4e", 0.0606, 0.0542, 0.2394], ["O", "4e", 0.1276, 0.2108, 0.0783], ["O", "4e", 0.1345, 0.5493, 0.5777], ["O", "4e", 0.1564, 0.0584, 0.6603], ["O", "4e", 0.2219, 0.6962, 0.1489], ["O", "4e", 0.2319, 0.7043, 0.4328], ["O", "4e", 0.2962, 0.5606, 0.9791], ["O", "4e", 0.3035, 0.0289, 0.9111], ["O", "4e", 0.3754, 0.2069, 0.4284], ["O", "4e", 0.4568, 0.0503, 0.2799], ["O", "4e", 0.4881, 0.185, 0.7973]], "relaxed_in": "r²SCAN", "starting_structure": "a calculated one from the Materials Project", "slab": {"atoms": 136, "thickness_A": 21.7, "surface_cell": {"a": 7.71, "b": 11.46, "gamma": 90.0}}}, "ground_state": {"method": "r²SCAN", "program": "dft", "energy_above_hull_meV_per_atom": 0, "magnetic_order": "none"}, "notes_on_the_results": {"notes": ["The values leave out spin–orbit coupling, which takes the crystal's gap from 2.90 to 2.73 eV, and can move both band edges.", "The remaining notes are on the crystal's structure and ground state.", "The ground state's band edges weren't searched for again with spin–orbit coupling, so its gap with that may be too wide.", "Without spin–orbit coupling, a wide gap in r²SCAN of an oxide of Bi is typically within about 10% of the measured edge of absorption."]}, "run_times": {"this_property": ["The learned potential PET-OMat, first guess at the structure, which DFT may not use (68 atoms): 25 s on 4 vCPUs (AMD EPYC).", "The learned potential PET-OMat, screening and relaxations of candidate slabs, 5 runs: from 8 s (at most 128 atoms) to 14 min (at most 200 atoms, 6 faces) on 16 vCPUs, summing to 31 min.", "r²SCAN relaxation in a fixed cell, 6 runs (cell with vacuum): from 37 s (68 atoms, 6 k-points, 8 steps) to 3.2 min (204 atoms, 3 k-points, 9 steps) on 16 vCPUs (AMD EPYC), summing to 13 min.", "r²SCAN single point, 11 runs: from 17 s (68 atoms, 18 k-points) to 2.1 min (204 atoms, 6 k-points, cell with vacuum) on 16 vCPUs (AMD EPYC), summing to 8.3 min.", "r²SCAN single point with band energies, 4 runs: from 15 s (68 atoms, 12 k-points, bands at 1 k-point) to 5.2 min (204 atoms, 6 k-points, bands at 17 k-points, cell with vacuum) on 16 vCPUs (AMD EPYC), summing to 10 min.", "HSE06 single point with band energies (68 atoms, 6 k-points, bands at 3 k-points): 70 s on 32 vCPUs (AMD EPYC).", "HSE06 single point, 2 runs (68 atoms, 4 k-points, cell with vacuum): 1.9 to 2.2 min each on 16 vCPUs (AMD EPYC).", "Together these used 18 vCPU-hours.", "These runs were for 3 cuts of its faces together."]}}